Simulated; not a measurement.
{"formula": "Sc2NiRu5B2", "space_group": "P4/mbm", "property": "Mössbauer parameters", "of": {"nucleus": "99Ru"}, "method": {"name": "r²SCAN", "program": "dft", "known_error": "In our tests its isomer shifts missed 11 measured ones by 0.06 mm/s on average, of a range of 1.9."}, "notes": ["The parameters are for atoms at rest. Velocities are for the γ ray of 89.4 keV. The coupling is eQVzz, for the excited level's tabulated quadrupole moment Q of +231 mb (Stone, IAEA, INDC(NDS)-0833, 2021). A site's number counts its element's sites in the structure's order.", "The isomer shift is against Ru metal, from the density at the nucleus by a straight line that is fitted to the measured shifts of 11 sites. Four of those are complex ions, which we calculated in salts of our own choice. We haven't compared this nucleus's calculated couplings with measured ones.", "Where the asymmetry is near 1, the signs and Vzz's axis say little."], "values": {"sites": {"Ru1": {"isomer_shift_mm_per_s": -0.08, "quadrupole_coupling_mm_per_s": -0.54, "Vzz_1e21_V_per_m2": -6.98, "asymmetry": 0.67, "Vzz_axis": "at right angles to c"}, "Ru2": {"isomer_shift_mm_per_s": -0.14, "quadrupole_coupling_mm_per_s": 0.29, "Vzz_1e21_V_per_m2": 3.71, "asymmetry": 0.91, "Vzz_axis": "at right angles to c"}}, "mean_isomer_shift_mm_per_s": -0.13}, "structure": {"cell": {"a": 9.188, "c": 3.015}, "sites": [["Sc", "4g", 0.1742, 0.6742, 0], ["Ni", "2a", 0, 0, 0], ["Ru", "2c", 0, 0.5, 0.5], ["Ru", "8j", 0.0718, 0.2111, 0.5], ["B", "4g", 0.3743, 0.8743, 0]], "relaxed_in": "r²SCAN", "starting_structure": "a calculated one from the Alexandria database"}, "ground_state": {"method": "r²SCAN", "program": "dft", "energy_above_hull_meV_per_atom": 50, "magnetic_order": "none"}, "notes_on_the_results": {"notes": ["By Löwdin's projections, Ru1's d orbitals hold 7.30 electrons, and dxy + dx²−y² − (dxz + dyz)/2 − dz² is +0.28, with z along the axis of Vzz; Ru2's d orbitals hold 7.35 electrons, and dxy + dx²−y² − (dxz + dyz)/2 − dz² is −0.27, with z along the axis of Vzz. These counts move charge from anions to cations, so they compare only between sites with like neighbours, and to about 0.03 electron. A positive imbalance makes Vzz more positive, but uneven p orbitals, which aren't counted, often outweigh it."]}, "run_times": {"this_property": ["r²SCAN single point with electric field gradients, 2 runs (20 atoms): 16 s (700 k-points) and 26 s (352 k-points) on 16 vCPUs.", "r²SCAN single point (20 atoms, 352 k-points): 47 s on 16 vCPUs (Intel Xeon).", "Together these used 24 vCPU-minutes."]}}